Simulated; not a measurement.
{"step": "Rh(cod)(Cp)* + O* → Rh(Cp)* + cyclo[CH(O)CH2CH2CHCHCH2CH2CH]*", "covered_by": "O*, 8 in the cell, or 5.1 a nm²", "abbreviations": {"cod": "1,5-cyclooctadiene, C8H12", "Cp": "cyclopentadienyl, C5H5"}, "face": "Rh(111)", "about": "Part of a network of reactions for the thermal atomic layer deposition of Rh on itself. The slab was cut from the crystal at rev-vdW-DF2's lattice (a = 3.811 Å), and is 6.6 Å thick, with its lowest 50% of atoms held. In rev-vdW-DF2's tests of this slab with Cl, CO and an adatom, a finer k-mesh than the energies' moved an energy of adsorption by up to 0.01 eV (0.6%), a wider cell (where the site was the same) by 0.04 eV (2.1%), and more held layers by 0.06 eV (3.0%), where the percentages are of those energies' mean size. The clean slab has no moment in rev-vdW-DF2, but r²SCAN+rVV10 has a magnetic state that is 3 meV an atom lower, which isn't used.", "method": "Plane-wave PAW DFT in our DFT code. rev-vdW-DF2 made the structures and vibrations, from starts that learned potentials proposed, and r²SCAN+rVV10, optB88-vdW and RPBE are single points on those structures. optB88-vdW is close kin to rev-vdW-DF2, so their agreement shows little. RPBE has no dispersion, so it binds large fragments too weakly, to the slab and to each other. A star marks what is adsorbed. Energies are electronic, with no zero-point energy unless they say so. PET-MAD ran with D3 dispersion. The slab is Rh100, with its lowest 50 atoms held, in a cell of 1.57 nm² by 27.5 Å, with a dipole correction. Its k-mesh is 2×2 shifted for structures and 3×3 for energies, which are extrapolated from a Gaussian smearing of 0.2 eV. Each energy had a search for lower electronic states. rev-vdW-DF2's also tested for a magnet, and the other methods have spin only where it found one. In a bond or a structure the slab's atoms are marked (s) and the layer's (l), and z is from the slab's highest atom under the layer alone. Atoms count as bonded within 1.22 times the sum of their covalent radii plus 0.1 Å, and hollows of different stacking aren't told apart. Wavenumbers are with the slab held still, so by the reduced mass the stretch of a bond to one of its atoms is too low, by up to about half where that atom is much the lighter. The layer is held still too, so the stretch of a heavy atom's bond to one of its light atoms can be several times too low. The layer's copies are spectators, and whatever the equation names is added to them. Every structure has that same count, which stay whole on the slab but are arranged anew, and its energy is taken against the layer alone, as its own search arranged it, which needn't be the lowest way. What is added can squeeze the spectators into the rest of a small cell, which can cost more than on a wide face at this coverage. Only a metal atom that is added, bare or in a complex, may bond to spectators, and not if one of its ligands is their like. Any other bond to one counts as another species, and so as another step. Whether such a layer would form, or last at a process's temperature, isn't tested here. Each reactant and product is at its lowest found, in a cell of its own with the whole layer. But Rh(cod)(Cp)* was sought by landing the free molecule, so a lower form may lie behind a barrier. A path may pass through such a form, and the values still count from the given one.", "the_layer_alone_in_rev-vdW-DF2": {"copies_by_their_bonds": {"O to 3 Rh": 8}}, "search": "The learned potential PET-MAD began 64 scans, tried tops in 32 further arrangements of the spectators, and refined the lowest. DFT tried 2 of its lowest paths, and a lower one may exist. Moves between sites, of the spectators too, are taken to be faster than the step.", "known_errors": ["Against 15 barriers of small molecules on Ru, Rh, Ir and NiAl, derived from measurements (three are those of functionals that match molecular beams, one of them RPBE), the mean absolute error was 0.41 eV (46% of the mean size) in rev-vdW-DF2, 0.50 (55%) in r²SCAN+rVV10, 0.35 (39%) in optB88-vdW and 0.16 (18%) in RPBE. On average rev-vdW-DF2 put the 7 from the gas 0.56 eV (77%) too low, the 5 splittings on the surface 0.29 eV (31%) too low and the 3 recombinations 0.28 eV (22%) too high. In rev-vdW-DF2, 29 differences between them of over 0.2 eV (0.87 on average) were 58% off, and 86% had the right sign. So rev-vdW-DF2 missed our pass mark (0.2 eV and 25%, with differences under 50% off and 85% right in sign). RPBE met it. Trends between faces are barely tested. No measured case had a halogen, a precursor or a large ligand, or was on Mo or a silicide.", "In all 26 whole reactions that were checked against tabulated enthalpies (of metal halides, carbonyls and RuO₄), all four methods put the way from the gaseous precursor to the film too far uphill, by a mean 1.6 to 1.9 eV a molecule (47% to 57% of the mean size). Their spread doesn't show this error, and how it's shared among the steps is unknown.", "That check is of clean faces. Among spectators only two values were checked, water's binding among O on Ru and CO's barrier to burning among O on Rh (with 0.44 of a layer, against the measured 0.5), and the mean absolute error was 0.18 eV (20% of the mean size) in rev-vdW-DF2, 0.33 (37%) in r²SCAN+rVV10, 0.18 (21%) in optB88-vdW and 0.27 (30%) in RPBE. These are too few for a pass.", "A lower arrangement may exist. A fragment that is no step's reactant has seldom had such a start.", "Of 161 random states and tops on covered faces, a search twice as long from another seed found one lower by over 0.1 eV for 29 (18%), by 1.12 eV at most, and only a higher one for 25. It found one for 1 of the 2 that had none.", "In 14 random cases with no spin in the narrower cells, VASP's r²SCAN+rVV10 gave the saddles' heights over their two ends within 0.008 eV of this program's on average (1.0% of their mean size), and 0.04 eV at worst."], "outcome": "On the lowest proposed path DFT couldn't converge this step's saddle, so the barrier is only an estimate, which may be too high or too low. The top is no stationary point: DFT relaxed it with its reacting coordinates held where PET-MAD's path was highest, and with springs on any other bond within the adsorbate that was about to part. Its distances from the slab were held too, as a first relaxation slid away from that point or was otherwise unsound. ", "in_rev-vdW-DF2": {"apart": {"Rh(cod)(Cp)*": "C to 1 Rh (×4)", "O*": "O to 3 Rh"}, "at_the_top": {"bonds_to_the_slab_Å": {"C4–Rh(s)": [2.19], "O32–Rh(s)": [1.94, 1.99, 2.1]}, "own_bonds_Å": {"Rh1–C2": 2.33, "C2–C4": 1.44, "C4–H5": 1.16, "C4–C6": 1.52, "C6–C9": 1.51, "Rh1–C12": 2.39, "C9–C12": 1.48, "Rh1–C14": 2.29, "C12–C14": 1.41, "C14–C16": 1.52, "C2–C19": 1.52, "C16–C19": 1.55, "Rh1–C22": 2.24, "Rh1–C24": 2.24, "C22–C24": 1.45, "Rh1–C26": 2.28, "C24–C26": 1.41, "Rh1–C28": 2.26, "C26–C28": 1.45, "Rh1–C30": 2.32, "C22–C30": 1.43, "C28–C30": 1.43}, "bader_charge_e": -0.21, "bader_charges_e": {"Rh1": 0.45, "C2": -0.14, "C4": -0.15, "C6": 0.05, "C9": 0.06, "C12": -0.08, "C14": -0.07, "C16": 0.06, "C19": 0.05, "C22": -0.08, "C24": -0.08, "C26": -0.06, "C28": -0.09, "C30": -0.06, "O32": -0.74}, "work_function_eV": {"the_layer_alone": 6.08, "with_it": 4.16}, "wavenumbers_cm-1": "18 42 54 65 80 94 106 113 117 152 179 192 195 219 250 265 284 301 310 316 370 396 419 477 505 519 537 544 587 663 686 724 763 769 786 795 800 808 818 834 848 865 882 887 903 928 958 969 971 999 1013 1031 1038 1048 1074 1091 1102 1149 1183 1189 1215 1236 1237 1242 1272 1302 1315 1318 1330 1344 1363 1379 1384 1408 1415 1424 1425 1456 1477 2365 2773 2877 2927 2927 2940 2952 2975 3004 3036 3037 3070 3118 3135 3145 3154 3161", "to_the_nearest_spectators_Å": ["H7–O(l) 2.37", "H29–O(l) 2.40", "H27–O(l) 2.46"]}}, "notes": ["Some of the clean face's values are from a cell of another width.", "The clean face's top is no saddle."], "run_times": ["a search for a fragment's layers with the learned potential PET-MAD (133 atoms): 1,316 s on 16 vCPUs (AMD EPYC).", "anneals by molecular dynamics, and relaxations with a learned potential, and not DFT (108 atoms): 112 s on one shared H100.", "relaxations with a learned potential, and not DFT (108 atoms): 1 s on one shared H100.", "rev-vdW-DF2 relaxation of a slab in our DFT code, 4 runs (108 atoms): 73 to 109 s each on 16 vCPUs (AMD EPYC).", "rev-vdW-DF2 single point on a slab in our DFT code, with a search for lower electronic states, 3 runs (108 atoms): 65 to 798 s each on 16 vCPUs (AMD EPYC).", "a search for a fragment's poses with the learned potential PET-MAD (131 atoms): 1,422 s on 16 vCPUs (AMD EPYC).", "a search for a step's saddles with the learned potential PET-MAD, 2 runs (132 to 140 atoms): 5,859 to 7,182 s each on 16 vCPUs (AMD EPYC).", "a search for a fragment's poses among spectators with the learned potential PET-MAD (139 atoms): 369 s on 16 vCPUs (AMD EPYC).", "rev-vdW-DF2 search for a saddle and its ends in our DFT code, with the learned potential PET-MAD choosing the steps (140 atoms): 44,484 s on 16 vCPUs (Intel Xeon).", "r²SCAN+rVV10 single point on a slab in our DFT code, with a search for lower electronic states, 2 runs (108 to 140 atoms): 341 to 417 s each on 16 vCPUs (AMD EPYC).", "optB88-vdW single point on a slab in our DFT code, with a search for lower electronic states, 2 runs (108 to 140 atoms): 108 to 142 s each on 16 vCPUs (AMD EPYC).", "RPBE single point on a slab in our DFT code, with a search for lower electronic states, 2 runs (108 to 140 atoms): 83 to 261 s each on 16 vCPUs (AMD EPYC, Intel Xeon).", "rev-vdW-DF2 relaxation of a held top in our DFT code, with the learned potential PET-MAD choosing the steps (140 atoms): 1,392 s on 16 vCPUs (AMD EPYC).", "rev-vdW-DF2 single point on a slab in our DFT code, with a search for lower electronic states (140 atoms): 732 s on 32 vCPUs (AMD EPYC).", "a run of our DFT code that needed more memory, 6 runs (140 atoms): 412 to 1,897 s each on 16 vCPUs (AMD EPYC, Intel Xeon).", "rev-vdW-DF2 force constants of an adsorbate by finite differences in our DFT code, 6 runs (140 atoms): 1,125 to 2,211 s each on 32 vCPUs (AMD EPYC, Intel Xeon)."]}